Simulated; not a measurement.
{"formula": "C8H20Br2N2", "space_group": "P2_1/c", "property": "electric field gradients and quadrupole couplings", "method": {"name": "r²SCAN+rVV10", "program": "dft", "known_error": "In our tests on 74 crystals, 83 quadrupole couplings of various elements lay typically 10% from the measured ones, and within 25% four times in five, though small ones can be far off."}, "notes": ["The gradients are for atoms at rest. Vzz is the tensor's principal value of largest size. A coupling is the size of eQVzz/h, for the isotope's tabulated quadrupole moment Q (Stone, IAEA, INDC(NDS)-0833, 2021). A site's number counts its element's sites in the structure's order.", "Our tests had no ²H, and no ¹⁴N in a molecule. Where water or a CH₃, NH₃ or NH₄ group turns, a measured coupling is an average, and can be far smaller.", "The remaining notes are on the crystal's structure and ground state.", "In a crystal of molecules, the gap in r²SCAN+rVV10 was typically 35 to 45% narrower than by G₀W₀ in our tests."], "values": {"sites": {"C1": {"Vzz_1e21_V_per_m2": 3.87, "asymmetry": 0.4}, "C2": {"Vzz_1e21_V_per_m2": 4.35, "asymmetry": 0.05}, "C3": {"Vzz_1e21_V_per_m2": 4.63, "asymmetry": 0.04}, "C4": {"Vzz_1e21_V_per_m2": 3.77, "asymmetry": 0.36}, "H1": {"Vzz_1e21_V_per_m2": 2.49, "asymmetry": 0.07, "isotope": "2H", "quadrupole_coupling_size_MHz": 0.172, "highest_NQR_line_MHz": 0.132}, "H2": {"Vzz_1e21_V_per_m2": 2.58, "asymmetry": 0.09, "isotope": "2H", "quadrupole_coupling_size_MHz": 0.179, "highest_NQR_line_MHz": 0.138}, "H3": {"Vzz_1e21_V_per_m2": 2.65, "asymmetry": 0.08, "isotope": "2H", "quadrupole_coupling_size_MHz": 0.183, "highest_NQR_line_MHz": 0.141}, "H4": {"Vzz_1e21_V_per_m2": 2.59, "asymmetry": 0.08, "isotope": "2H", "quadrupole_coupling_size_MHz": 0.179, "highest_NQR_line_MHz": 0.138}, "H5": {"Vzz_1e21_V_per_m2": 2.6, "asymmetry": 0.08, "isotope": "2H", "quadrupole_coupling_size_MHz": 0.18, "highest_NQR_line_MHz": 0.139}, "H6": {"Vzz_1e21_V_per_m2": 2.55, "asymmetry": 0.05, "isotope": "2H", "quadrupole_coupling_size_MHz": 0.176, "highest_NQR_line_MHz": 0.134}, "H7": {"Vzz_1e21_V_per_m2": 2.63, "asymmetry": 0.07, "isotope": "2H", "quadrupole_coupling_size_MHz": 0.182, "highest_NQR_line_MHz": 0.14}, "H8": {"Vzz_1e21_V_per_m2": 2.58, "asymmetry": 0.08, "isotope": "2H", "quadrupole_coupling_size_MHz": 0.178, "highest_NQR_line_MHz": 0.138}, "H9": {"Vzz_1e21_V_per_m2": 2.53, "asymmetry": 0.05, "isotope": "2H", "quadrupole_coupling_size_MHz": 0.175, "highest_NQR_line_MHz": 0.133}, "H10": {"Vzz_1e21_V_per_m2": 2.6, "asymmetry": 0.07, "isotope": "2H", "quadrupole_coupling_size_MHz": 0.18, "highest_NQR_line_MHz": 0.138}, "N": {"Vzz_1e21_V_per_m2": -0.66, "asymmetry": 0.37, "isotope": "14N", "quadrupole_coupling_size_MHz": 0.326, "highest_NQR_line_MHz": 0.274}, "Br": {"Vzz_1e21_V_per_m2": -1.48, "asymmetry": 0.49, "Vzz_axis": "at 36° to the line to its nearest atom, an H", "isotope": "79Br", "quadrupole_coupling_size_MHz": 11.0, "highest_NQR_line_MHz": 5.72}}}, "structure": {"cell": {"a": 5.852, "b": 8.365, "c": 11.067, "beta": 92.42}, "sites": [["C", "4e", 0.1111, 0.0707, 0.1051], ["C", "4e", 0.1297, 0.2458, 0.4296], ["C", "4e", 0.1383, 0.6957, 0.913], ["C", "4e", 0.2059, 0.5757, 0.5453], ["H", "4e", -0.0062, 0.0394, 0.1757], ["H", "4e", 0.0041, 0.624, 0.8682], ["H", "4e", 0.0213, 0.1683, 0.3725], ["H", "4e", 0.2142, 0.1661, 0.8744], ["H", "4e", 0.2406, 0.6244, 0.9775], ["H", "4e", 0.2515, 0.1412, 0.1457], ["H", "4e", 0.2557, 0.1751, 0.4817], ["H", "4e", 0.2468, 0.7479, 0.3477], ["H", "4e", 0.2951, 0.6504, 0.6132], ["H", "4e", 0.3238, 0.545, 0.475], ["N", "4e", 0.0228, 0.6757, 0.4826], ["Br", "4e", 0.3996, 0.515, 0.2008]], "relaxed_in": "r²SCAN+rVV10", "starting_structure": "a measured one from the Crystallography Open Database"}, "ground_state": {"method": "r²SCAN+rVV10", "program": "dft", "energy_above_hull_meV_per_atom": 132, "magnetic_order": "none"}, "notes_on_the_results": {"notes": ["By Löwdin's projections, Br's p orbital along the axis of Vzz holds 1.92 electrons, and the two across it 1.91 each on average. These counts move charge from anions to cations, so they compare only between sites with like neighbours, and to about 0.03 electron. In our tests an imbalance of under 0.2 electron followed the gradient poorly."]}, "run_times": {"this_property": ["r²SCAN+rVV10 single point with electric field gradients (64 atoms, 90 k-points): 19 s on 16 vCPUs (AMD EPYC).", "r²SCAN+rVV10 single point (64 atoms, 90 k-points): 22 s on 16 vCPUs (AMD EPYC).", "Together these used 11 vCPU-minutes."]}}